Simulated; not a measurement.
{"series": "Wet etching by HF, with 3 further water molecules: Si–H, with H or GeH₃ on the centre", "what_changes": "the number of GeH₃ groups on the centre", "about": "These values are gathered from the members' own records, and the series may have further members that aren't given here. A pair of members is compared in the methods that have both. The methods disagree on it if two put it in opposite orders, each by more than any stated margin, and it's otherwise too close to tell if one is within that margin. Signs are counted likewise. A percentage is null where the mean size is within the margin. Agreement between methods doesn't show that they're right.", "quantities": [{"quantity": "the free-energy barrier at 25 °C, in kJ/mol, as the largest rise from the separate reactants, their complex or an intermediate", "methods_and_checks": ["Each cluster is a free molecule, whose name gives the bond that breaks after a dash, or as atoms 1 and 2 of its SMILES, and one step's rate isn't a film's etch rate. The functionals' values are def2-TZVPD single points by PySCF 2.15.1, in SMD water unless another continuum is named, on B3LYP-D4's structures, which a learned potential proposed, and with B3LYP-D4's vibrations. Any CCSD(T) is Psi4 1.11's DLPNO, with MP2's correction to the basis limit and ωB97M-V's solvation. The separate reactants are the cluster alone, and the etchant with its waters, each at 1 mol/L but for water, which is pure. Every method's barrier is along the path whose top is the lowest found by ωB97M-V, though it may start from a minimum beside that path, and every method's highest free energy is on that same path, which needn't be the lowest by the other methods. These calculations missed their check against measurements. ωB97M-V's barriers are 13 kJ/mol (17%) off on average for molecules in water, and order 49 of 53 clearly different pairs rightly, but its differences are about as far off as the measured ones are large. Against films' etch rates it's 27 kJ/mol (30%) off for Si, Ge and their compounds, and 44 (54%) too low for metals' oxides. It orders only 24 of 35 clear pairs of films rightly, and wrongly makes nitride faster than silica in dilute HF, and Ge slower than Si in H₂O₂."], "members": [{"member": "SiH₃–H", "note": "Associative.", "ωB97M-V": 83.5, "PBE0-D3(BJ)": 81.3, "r²SCAN-D4": 76.7, "LC-ωPBE-D3(BJ)": 83.2, "CCSD(T)": 97.0, "ωB97M-V in C-PCM": 94.6}, {"member": "SiH₂(GeH₃)–H", "note": "Associative.", "ωB97M-V": 83.3, "PBE0-D3(BJ)": 76.7, "r²SCAN-D4": 70.6, "LC-ωPBE-D3(BJ)": 83.6, "CCSD(T)": 93.4, "ωB97M-V in C-PCM": 94.1}, {"member": "SiH(GeH₃)₂–H", "note": "Associative.", "ωB97M-V": 86.8, "PBE0-D3(BJ)": 79.8, "r²SCAN-D4": 72.7, "LC-ωPBE-D3(BJ)": 88.7, "ωB97M-V in C-PCM": 99.4}, {"member": "Si(GeH₃)₃–H", "note": "Associative.", "ωB97M-V": 87.1, "PBE0-D3(BJ)": 84.9, "r²SCAN-D4": 81.5, "LC-ωPBE-D3(BJ)": 92.5, "ωB97M-V in C-PCM": 104.1}], "agreement": {"margin": 4.0, "all methods": {"on_each_member's_sign": {"agree": 4, "disagree": 0}, "on_each_pair's_order": {"agree": 0, "disagree": 0, "too_close_to_tell": 6}}, "PBE0-D3(BJ) against ωB97M-V": {"on_each_member's_sign": {"agree": 4, "disagree": 0}, "on_each_pair's_order": {"agree": 0, "disagree": 0, "too_close_to_tell": 6}, "mean_difference": -4.5, "mean_absolute_difference_as_percent_of_the_mean_size": 5.3, "mean_absolute_difference_in_changes_between_members_as_percent_of_their_mean_size": null}, "r²SCAN-D4 against ωB97M-V": {"on_each_member's_sign": {"agree": 4, "disagree": 0}, "on_each_pair's_order": {"agree": 0, "disagree": 0, "too_close_to_tell": 6}, "mean_difference": -9.8, "mean_absolute_difference_as_percent_of_the_mean_size": 11.5, "mean_absolute_difference_in_changes_between_members_as_percent_of_their_mean_size": null}, "LC-ωPBE-D3(BJ) against ωB97M-V": {"on_each_member's_sign": {"agree": 4, "disagree": 0}, "on_each_pair's_order": {"agree": 0, "disagree": 0, "too_close_to_tell": 6}, "mean_difference": 1.83, "mean_absolute_difference_as_percent_of_the_mean_size": 2.3, "mean_absolute_difference_in_changes_between_members_as_percent_of_their_mean_size": null}, "ωB97M-V in C-PCM against ωB97M-V": {"on_each_member's_sign": {"agree": 4, "disagree": 0}, "on_each_pair's_order": {"agree": 0, "disagree": 0, "too_close_to_tell": 6}, "mean_difference": 12.9, "mean_absolute_difference_as_percent_of_the_mean_size": 15.1, "mean_absolute_difference_in_changes_between_members_as_percent_of_their_mean_size": null}, "CCSD(T) against ωB97M-V": {"on_each_member's_sign": {"agree": 2, "disagree": 0}, "on_each_pair's_order": {"agree": 0, "disagree": 0, "too_close_to_tell": 1}, "mean_difference": 11.8, "mean_absolute_difference_as_percent_of_the_mean_size": 14.1, "mean_absolute_difference_in_changes_between_members_as_percent_of_their_mean_size": null}}}, {"quantity": "the path's highest free energy above the separate reactants at 25 °C, in kJ/mol", "methods_and_checks": ["Each cluster is a free molecule, whose name gives the bond that breaks after a dash, or as atoms 1 and 2 of its SMILES, and one step's rate isn't a film's etch rate. The functionals' values are def2-TZVPD single points by PySCF 2.15.1, in SMD water unless another continuum is named, on B3LYP-D4's structures, which a learned potential proposed, and with B3LYP-D4's vibrations. Any CCSD(T) is Psi4 1.11's DLPNO, with MP2's correction to the basis limit and ωB97M-V's solvation. The separate reactants are the cluster alone, and the etchant with its waters, each at 1 mol/L but for water, which is pure. Every method's barrier is along the path whose top is the lowest found by ωB97M-V, though it may start from a minimum beside that path, and every method's highest free energy is on that same path, which needn't be the lowest by the other methods. These calculations missed their check against measurements. ωB97M-V's barriers are 13 kJ/mol (17%) off on average for molecules in water, and order 49 of 53 clearly different pairs rightly, but its differences are about as far off as the measured ones are large. Against films' etch rates it's 27 kJ/mol (30%) off for Si, Ge and their compounds, and 44 (54%) too low for metals' oxides. It orders only 24 of 35 clear pairs of films rightly, and wrongly makes nitride faster than silica in dilute HF, and Ge slower than Si in H₂O₂."], "members": [{"member": "SiH₃–H", "ωB97M-V": 83.5, "PBE0-D3(BJ)": 81.3, "r²SCAN-D4": 76.7, "LC-ωPBE-D3(BJ)": 83.2, "CCSD(T)": 97.0, "ωB97M-V in C-PCM": 94.6}, {"member": "SiH₂(GeH₃)–H", "ωB97M-V": 83.3, "PBE0-D3(BJ)": 76.7, "r²SCAN-D4": 70.6, "LC-ωPBE-D3(BJ)": 83.6, "CCSD(T)": 93.4, "ωB97M-V in C-PCM": 94.1}, {"member": "SiH(GeH₃)₂–H", "ωB97M-V": 86.8, "PBE0-D3(BJ)": 79.8, "r²SCAN-D4": 72.7, "LC-ωPBE-D3(BJ)": 88.7, "ωB97M-V in C-PCM": 99.4}, {"member": "Si(GeH₃)₃–H", "ωB97M-V": 87.1, "PBE0-D3(BJ)": 84.9, "r²SCAN-D4": 81.5, "LC-ωPBE-D3(BJ)": 92.5, "ωB97M-V in C-PCM": 104.1}], "agreement": {"margin": 4.0, "all methods": {"on_each_member's_sign": {"agree": 4, "disagree": 0}, "on_each_pair's_order": {"agree": 0, "disagree": 0, "too_close_to_tell": 6}}, "PBE0-D3(BJ) against ωB97M-V": {"on_each_member's_sign": {"agree": 4, "disagree": 0}, "on_each_pair's_order": {"agree": 0, "disagree": 0, "too_close_to_tell": 6}, "mean_difference": -4.5, "mean_absolute_difference_as_percent_of_the_mean_size": 5.3, "mean_absolute_difference_in_changes_between_members_as_percent_of_their_mean_size": null}, "r²SCAN-D4 against ωB97M-V": {"on_each_member's_sign": {"agree": 4, "disagree": 0}, "on_each_pair's_order": {"agree": 0, "disagree": 0, "too_close_to_tell": 6}, "mean_difference": -9.8, "mean_absolute_difference_as_percent_of_the_mean_size": 11.5, "mean_absolute_difference_in_changes_between_members_as_percent_of_their_mean_size": null}, "LC-ωPBE-D3(BJ) against ωB97M-V": {"on_each_member's_sign": {"agree": 4, "disagree": 0}, "on_each_pair's_order": {"agree": 0, "disagree": 0, "too_close_to_tell": 6}, "mean_difference": 1.83, "mean_absolute_difference_as_percent_of_the_mean_size": 2.3, "mean_absolute_difference_in_changes_between_members_as_percent_of_their_mean_size": null}, "ωB97M-V in C-PCM against ωB97M-V": {"on_each_member's_sign": {"agree": 4, "disagree": 0}, "on_each_pair's_order": {"agree": 0, "disagree": 0, "too_close_to_tell": 6}, "mean_difference": 12.9, "mean_absolute_difference_as_percent_of_the_mean_size": 15.1, "mean_absolute_difference_in_changes_between_members_as_percent_of_their_mean_size": null}, "CCSD(T) against ωB97M-V": {"on_each_member's_sign": {"agree": 2, "disagree": 0}, "on_each_pair's_order": {"agree": 0, "disagree": 0, "too_close_to_tell": 1}, "mean_difference": 11.8, "mean_absolute_difference_as_percent_of_the_mean_size": 14.1, "mean_absolute_difference_in_changes_between_members_as_percent_of_their_mean_size": null}}}, {"quantity": "the free energy of the whole reaction with the neutral reagent, between separate molecules with no explicit water at 25 °C, in kJ/mol", "methods_and_checks": ["Each cluster is a free molecule, whose name gives the bond that breaks after a dash, or as atoms 1 and 2 of its SMILES, and one step's rate isn't a film's etch rate. The functionals' values are def2-TZVPD single points by PySCF 2.15.1, in SMD water unless another continuum is named, on B3LYP-D4's structures, which a learned potential proposed, and with B3LYP-D4's vibrations. Any CCSD(T) is Psi4 1.11's DLPNO, with MP2's correction to the basis limit and ωB97M-V's solvation. The separate reactants are the cluster alone, and the etchant with its waters, each at 1 mol/L but for water, which is pure.", "Against eight measured equilibria, ωB97M-V's net reactions are 28 kJ/mol (109%) too favourable for the four in which HF replaces a borate's OH, and 6 (47%) off on average for the rest.", "Against the NBS tables (Wagman et al., J. Phys. Chem. Ref. Data 11, Suppl. 2, 1982), ωB97M-V in SMD hydrates a lone HF 14 kJ/mol (43%) too weakly, and a water 4 kJ/mol (16%) too strongly, which by itself makes the side with HF too high."], "members": [{"member": "SiH₃–H", "ωB97M-V": -87.5, "PBE0-D3(BJ)": -78.3, "r²SCAN-D4": -92.1, "LC-ωPBE-D3(BJ)": -82.3, "CCSD(T)": -87.3, "ωB97M-V in C-PCM": -92.0}, {"member": "SiH₂(GeH₃)–H", "ωB97M-V": -81.6, "PBE0-D3(BJ)": -72.0, "r²SCAN-D4": -86.2, "LC-ωPBE-D3(BJ)": -76.4, "CCSD(T)": -80.3, "ωB97M-V in C-PCM": -85.2}, {"member": "SiH(GeH₃)₂–H", "ωB97M-V": -76.9, "PBE0-D3(BJ)": -67.0, "r²SCAN-D4": -81.6, "LC-ωPBE-D3(BJ)": -71.3, "CCSD(T)": -74.5, "ωB97M-V in C-PCM": -79.7}, {"member": "Si(GeH₃)₃–H", "ωB97M-V": -71.2, "PBE0-D3(BJ)": -61.1, "r²SCAN-D4": -76.3, "LC-ωPBE-D3(BJ)": -65.2, "CCSD(T)": -68.4, "ωB97M-V in C-PCM": -73.5}], "agreement": {"margin": 4.0, "all methods": {"on_each_member's_sign": {"agree": 4, "disagree": 0}, "on_each_pair's_order": {"agree": 6, "disagree": 0}}, "PBE0-D3(BJ) against ωB97M-V": {"on_each_member's_sign": {"agree": 4, "disagree": 0}, "on_each_pair's_order": {"agree": 6, "disagree": 0}, "mean_difference": 9.7, "mean_absolute_difference_as_percent_of_the_mean_size": 12.2, "mean_absolute_difference_in_changes_between_members_as_percent_of_their_mean_size": 5.6}, "r²SCAN-D4 against ωB97M-V": {"on_each_member's_sign": {"agree": 4, "disagree": 0}, "on_each_pair's_order": {"agree": 6, "disagree": 0}, "mean_difference": -4.75, "mean_absolute_difference_as_percent_of_the_mean_size": 6.0, "mean_absolute_difference_in_changes_between_members_as_percent_of_their_mean_size": 3.0}, "LC-ωPBE-D3(BJ) against ωB97M-V": {"on_each_member's_sign": {"agree": 4, "disagree": 0}, "on_each_pair's_order": {"agree": 6, "disagree": 0}, "mean_difference": 5.5, "mean_absolute_difference_as_percent_of_the_mean_size": 6.9, "mean_absolute_difference_in_changes_between_members_as_percent_of_their_mean_size": 5.2}, "CCSD(T) against ωB97M-V": {"on_each_member's_sign": {"agree": 4, "disagree": 0}, "on_each_pair's_order": {"agree": 6, "disagree": 0}, "mean_difference": 1.68, "mean_absolute_difference_as_percent_of_the_mean_size": 2.1, "mean_absolute_difference_in_changes_between_members_as_percent_of_their_mean_size": 16.6}, "ωB97M-V in C-PCM against ωB97M-V": {"on_each_member's_sign": {"agree": 4, "disagree": 0}, "on_each_pair's_order": {"agree": 6, "disagree": 0}, "mean_difference": -3.3, "mean_absolute_difference_as_percent_of_the_mean_size": 4.2, "mean_absolute_difference_in_changes_between_members_as_percent_of_their_mean_size": 13.8}}}]}